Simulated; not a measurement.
{"formula": "Cs2HgTe2", "space_group": "I4/mmm", "property": "spin–orbit splittings at the band edges", "method": {"name": "r²SCAN with spin–orbit coupling", "program": "dft", "known_error": "In our tests on 11 semiconductors with no atom heavier than tellurium, r²SCAN's split-off energies were typically 5% under the measured ones (in Carrier and Wei, arXiv:cond-mat/0403409), while its gaps are usually too narrow, and its spin splittings have had only one test against measurement (Sakano et al., arXiv:1205.3005)."}, "notes": ["The bands, and so the gap, were made self-consistent with spin–orbit coupling, with no atom moved.", "The crystal has an inversion, which with time reversal keeps every level twofold, so no band's spins are split.", "Coordinates of k are in the reciprocal axes of the conventional cell.", "The remaining notes are on the crystal's structure and ground state.", "The gap in r²SCAN+rVV10 is typically 20 to 30% too narrow, by our tests.", "With spin–orbit coupling a gap in r²SCAN+rVV10 is usually too narrow, so it needn't be nearer the real one than the gap without."], "caution": "The crystal's structure or ground state is in some doubt; see the notes after the results.", "structure": {"cell": {"a": 5.493, "c": 18.121}, "sites": [["Cs", "4e", 0, 0, 0.3516], ["Hg", "2a", 0, 0, 0], ["Te", "4e", 0, 0, 0.1437]], "relaxed_in": "r²SCAN+rVV10", "starting_structure": "a calculated one, made by putting other elements into a structure from the Materials Project or the Crystallography Open Database and relaxing it with the learned potential PET-OMat"}, "values": {"r²SCAN_gap_without_the_coupling_eV": 1.94, "r²SCAN_gap_with_the_coupling_eV": 1.69, "valence_top_at": "zone-boundary point k = (0, 0, 1)", "conduction_bottom_at": "Γ", "valence_spin_splitting_meV": 0, "valence_spin_splitting_coefficient_α_eV_Å": 0, "conduction_spin_splitting_meV": 0, "conduction_spin_splitting_coefficient_α_eV_Å": 0}, "ground_state": {"method": "r²SCAN+rVV10", "program": "dft", "energy_above_hull_meV_per_atom": 80, "magnetic_order": "none"}, "notes_on_the_results": {"notes": ["Without the coupling, neither edge is a threefold level that lies clear of the other bands, so no split-off energy is given.", "The remaining notes are on the crystal's structure and ground state.", "The crystal lies 80 meV per atom above another structure of this formula, one from our own calculations in space group Ibam."]}, "run_times": {"this_property": ["r²SCAN single point, 2 runs (5 atoms): 6 s (36 k-points) and 15 s (147 k-points) on 4 vCPUs.", "r²SCAN single point with band energies, 2 runs (5 atoms, 36 k-points): 12 s (bands at 50 k-points) and 14 s (bands at 12 k-points) on 4 vCPUs (Intel Xeon).", "r²SCAN+SOC single point with band energies (5 atoms, 36 k-points, with a search for the band edges over many further k-points): 5 s on 16 vCPUs (AMD EPYC).", "Together these used 4.5 vCPU-minutes."]}}